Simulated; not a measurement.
{"formula": "Pb2(BO3)Br", "space_group": "P321", "property": "point defect", "of": {"defect": "O vacancy"}, "method": {"name": "r²SCAN supercell at one k-point, searched from several starting structures in PBEsol, corrected for its size, and set against HSE06's band edges", "program": "VASP 6.6.1, with our DFT code for the band edges and the permittivity, and pydefect 0.10.1 for the correction", "known_error": "Seven anion vacancies' levels were 0.6 eV from measured ones on average; formation energies were 0.5 eV off for Schottky and Frenkel pairs, nearly all in halides, and a like calculation of neutral oxygen vacancies was 0.8 eV off."}, "notes": ["Charges from +2 to −4 were calculated, in a supercell of 56 atoms whose images lie 10.0 Å apart. There, at one mean-value k-point, away from Γ, VASP relaxed 16 defect structures with PBEsol, and then, with r²SCAN, the best at each charge that the defect held. A relaxation stops, often at its first step in the second functional, once it is predicted to gain under 4 meV more in the first or 8 meV in the second, and that gain is counted. One that runs out of steps may have up to 50 meV left. The size correction (after Kumagai and Oba) uses a static permittivity of 10.9 to 14.5 by axis.", "Only the nearest neighbours are listed, so longer bonds may be left out. In such a compound of Pb, HSE06's gap may be too wide as well as too narrow, and the levels' depths err with it. The edges' error also passes into the formation energies of charged states, and of those with a shallow or localised carrier.", "The remaining notes are on the crystal's structure and ground state.", "The gap in r²SCAN is typically 20 to 30% too narrow, by our tests.", "With spin–orbit coupling a gap in r²SCAN is usually too narrow, so it needn't be nearer the real one than the gap without."], "caution": "Some of these results are doubtful; see the notes after them.", "structure": {"cell": {"a": 4.99, "c": 6.79}, "sites": [["Pb", "2d", "1/3", "2/3", 0.21], ["B", "1a", 0, 0, 0], ["O", "3e", 0.7238, 0, 0], ["Br", "1b", 0, 0, 0.5]], "relaxed_in": "r²SCAN", "starting_structure": "a calculated one from the Open Quantum Materials Database"}, "values": {"host_band_gap_eV": 4.29, "stable_charges": [2, 0], "further_charges_may_be_stable": true, "transition_levels": [{"charges": "+2/0", "above_valence_band_eV": 2.25, "below_conduction_band_eV": 2.03}], "formation_energy_with_fermi_level_at_valence_band_top_eV": {"+2": -2.01, "+1": 0.38, "0": 2.5}, "formation_energy_with_fermi_level_in_mid_gap_eV": 2.28, "growth_for_these_energies": {"favours_the_defect": "most", "chemical_potentials_from_elements_at_0_K_eV": {"O": -2.87}, "in_equilibrium_with": ["elemental Pb", "solid Pb₂B₅O₉Br from the Materials Project", "solid PbBr₂ from the Materials Project"]}, "opposite_growth": {"chemical_potentials_from_elements_at_0_K_eV": {"O": -1.1}, "in_equilibrium_with": ["O₂ gas at 1000 K and 1 bar"], "adds_to_formation_energy_eV": 1.77}, "capture_of_a_carrier": {"charge_before": 1, "captures": "electron", "zero_phonon_line_eV": 2.16, "relaxation_energy_eV": 1.22, "mean_phonon_energy_meV": 29, "huang_rhys_factor": 42.4, "classical_barrier_to_nonradiative_capture_eV": 0.18, "emission_peak_if_radiative_eV": 0.94, "emission_width_at_300_K_eV": 0.62}}, "ground_state": {"method": "r²SCAN", "program": "our DFT code", "energy_above_hull_meV_per_atom": 0, "magnetic_order": "none"}, "notes_on_the_results": {"notes": ["Aligned by the mean electrostatic potential, HSE06's valence-band top lies 0.37 eV below r²SCAN's, and its conduction-band bottom 0.21 eV above r²SCAN's, whose gap is 3.70 eV with the supercell's settings. These values leave out spin–orbit coupling, which narrows the ground state's gap by 0.37 eV. Unless it is said below, a deep level stays put while those edges move, so its depth changes by that edge's shift.", "The level (+2/0) takes more than one electron at once (negative U), and there the charge +1 lies 0.13 eV higher.", "At a charge of +2, its nearest B (at first 1.38 Å away) moves about 0.45 Å outwards. At a charge of 0, its nearest B (at first 1.38 Å away) moves about 0.15 Å inwards. At a charge of −2, one Pb atom nearby moves 1.1 Å, and then has 1 O at 2.55 Å, 1 B at 2.65 Å and 1 Br at 3.22 Å. At a charge of −4, one Br atom nearby moves 2.6 Å away from the site, and then has 4 Pb at 3.00 to 3.36 Å, 3 O at 3.16 to 3.41 Å, 2 Br at 3.35 to 3.43 Å and 1 B at 3.56 Å.", "At a charge of +1 the defect can capture an electron from the conduction-band bottom, which frees 2.16 eV. The atoms then move, by 8.6 amu^½ Å in mass-weighted distance, and give 1.22 eV to phonons, so the emission peaks at 0.94 eV. Of that relaxation, 0.27 eV is the correction for the cell's size, mostly for the ions' polarisation beyond it. The motion and its forces are only those within the cell. By the forces that set off that motion, the phonons' mean energy is 29 meV, and so the Huang–Rhys factor is 42. That makes the band 0.44 eV wide at half its height in the cold, and 0.62 eV at 300 K. The two states' parabolas cross 0.18 eV up, which is the classical barrier to capture without light. Any error in HSE06's gap passes into these energies. This capture is at the level (+1/0), 2.12 eV above the valence-band top and 2.16 eV below the conduction-band bottom. That isn't among the levels above, since the state at a charge of +1 misses being stable by 0.13 eV where it comes nearest. In that state, with one unpaired electron and 70% of the atoms' spin on two Pb, its nearest B (at first 1.38 Å away) moves about 0.4 Å outwards. Stiff modes rule the phonons' mean energy, so the Huang–Rhys factor is a lower bound. The electron is taken from its band's edge, though by this method it first traps itself in this crystal, by 0.35 eV, which would lower the zero-phonon line by as much. In our tests in GaN, this method's emission peaks were 0.15 to 0.9 eV too low.", "At a charge of −4 the defect has more electrons than its kind usually holds. The extra electrons may be trapped on the host's atoms beside it, and no run shows whether they would be lower if trapped far away.", "At a charge of −2, but for the move of the conduction-band bottom to HSE06's, electrons are bound hardly more deeply than in the perfect crystal, if at all, and may lie on the host. So that charge isn't counted. At a charge of −4, but for the move of the conduction-band bottom to HSE06's, electrons are bound hardly more deeply than in the perfect crystal, if at all, and may lie on the host. So that charge isn't counted. Whether a charge more negative than 0 is stable isn't known, since that turns on an energy that this method can't give.", "These numbers aren't settled, and are only for information. With the Fermi level at the valence-band top, the formation energy came out at 6.36 eV at a charge of −1, 10.16 eV at −2, 14.35 eV at −3 and 17.82 eV at −4. Counted from the valence-band top, the runs put the level (0/−2) at 3.83 eV and the level (−2/−4) at 3.83 eV.", "Br₂ and O₂ are taken as no richer than at 1000 K and 1 bar, and all else is at 0 K. With the Fermi level less than 1.00 eV above the valence-band top its energy is below zero, so it would form until it had pushed the Fermi level back."]}, "run_times": {"this_property": ["Our DFT code, r²SCAN single point, 2 runs (7 atoms): 6 s (100 k-points) and 17 s (288 k-points) on 4 vCPUs.", "Our DFT code, HSE06 single point with band energies (7 atoms, 36 k-points, bands at 1 k-point): 14 s on 16 vCPUs (AMD EPYC).", "Our DFT code, r²SCAN single point with band energies (7 atoms, 144 k-points, bands at 4 k-points): 11 s on 4 vCPUs (Intel Xeon).", "Our DFT code, r²SCAN DFPT Γ-point phonons, permittivity and Born charges with their ground state (7 atoms, 100 k-points, further k-points of its own for the field's response): 33 s on 16 vCPUs (Intel Xeon).", "pydefect, finite-size charge corrections, 24 runs: 2 to 4 s each on 4 vCPUs, summing to 65 s.", "Its runs, timed or not, include those on the perfect crystal, and any on an element, but not those behind its hull of competing phases."]}}